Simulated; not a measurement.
{"formula": "NaRh2O4", "space_group": "Pnma", "property": "plasma frequency and Fermi velocity", "method": {"name": "r²SCAN", "program": "The DFT code and BoltzTraP2 26.3.1", "known_error": "In our tests on 28 metals, its plasma frequencies missed the measured ones by 13% in the median and were mostly too high, most of all in the magnets Fe and FeSn, at 1.7 and 2.6 times the measured."}, "notes": ["BoltzTraP2 interpolated the bands from 344 irreducible k-points. The sums over the Fermi surface are at 300 K, without spin–orbit coupling. The plasma frequency is Drude's, unscreened. All electrons are taken to have one mean free path λ, which isn't calculated. Correlations that make electrons heavier are left out.", "These are the figures of the magnetic order that is given, and can change much with that order.", "The remaining notes are on the crystal's structure and ground state.", "Without a U, r²SCAN can turn an insulating oxide or halide with moments into a metal.", "r²SCAN can give a metal moments that are too large, or that the real one lacks, and can choose the wrong order."], "caution": "Some of these results are doubtful; see the notes after them.", "structure": {"cell": {"a": 8.992, "b": 3.053, "c": 10.681}, "sites": [["Na", "4c", 0.2379, 0.25, 0.1563], ["Rh", "4c", 0.0563, 0.25, 0.383], ["Rh", "4c", 0.0869, 0.25, 0.8975], ["O", "4c", 0.0829, 0.25, 0.5704], ["O", "4c", 0.3028, 0.25, 0.8377], ["O", "4c", 0.3829, 0.25, 0.521], ["O", "4c", 0.4683, 0.25, 0.2882]], "relaxed_in": "r²SCAN", "starting_structure": "a measured one from the Crystallography Open Database"}, "values": {"plasma_frequency_eV": 0.4, "rms_fermi_velocity_1e5_m_per_s": 0.75, "resistivity_times_mean_free_path_1e-16_ohm_m2": 267, "lowest_plasma_frequency_eV": 0.33, "highest_plasma_frequency_eV": 0.43, "resistivity_times_mean_free_path_along_best_axis_1e-16_ohm_m2": 235, "resistivity_times_mean_free_path_along_worst_axis_1e-16_ohm_m2": 302, "spin_polarisation_of_current_percent": -62}, "ground_state": {"method": "r²SCAN", "program": "dft", "energy_above_hull_meV_per_atom": 0, "magnetic_order": "ferromagnetic", "kind_of_order_is_decided_in_this_method": false}, "notes_on_the_results": {"notes": ["The plasma frequency is 0.43 eV along c, 0.43 along a and 0.33 along b, with a root mean square of 0.40.", "The resistivity times λ is 235 × 10⁻¹⁶ Ω m² along a, 273 along c and 302 along b, with a harmonic mean of 267.", "The mean plasma frequency is 0.17 eV for the majority spin and 0.36 eV for the minority spin, which add in squares. In these sums the two spins have 0.04 and 0.08 states per eV and atom, with root-mean-square velocities of 0.58 and 0.82 × 10⁵ m/s. With one relaxation time, the current's spin polarisation is 62%, in favour of the minority spin.", "In this method it has few carriers, whose number rests on a slight overlap of the bands, so these figures are only rough.", "The remaining notes are on the crystal's structure and ground state.", "Learned potentials relaxed some other structures of this formula and put them higher, and DFT didn't calculate them, so one may still be lower.", "The magnetic order is undecided, since the lowest states are too close to rank with confidence."]}, "run_times": {"this_property": ["r²SCAN single point with band energies, 5 runs (28 atoms, 324 k-points, spin-polarised): from 46 s (bands at 60 k-points) to 1.9 min (bands at 344 k-points) on 16 vCPUs (AMD EPYC), summing to 7.3 min.", "BoltzTraP2, band interpolation and Boltzmann transport, 3 runs (28 atoms, 13 bands): from 3 s (60 irreducible k-points) to 4 s (344 irreducible k-points) on 4 vCPUs (Intel Xeon), summing to 10 s.", "Together these used 1.9 vCPU-hours."]}}